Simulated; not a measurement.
{"formula": "Ag2In2Se3S", "space_group": "C2", "property": "point defect", "of": {"defect": "F on S's site"}, "method": {"name": "r²SCAN+rVV10 supercell at one k-point, searched from several starting structures in PBEsol, corrected for its size, and set against HSE06's band edges", "program": "VASP 6.6.1, with our DFT code for the band edges and the permittivity, and pydefect 0.10.1 for the correction", "known_error": "Twenty donors' levels were 0.15 eV from measured ones on average, but the seven deeper than 0.1 eV were 0.4 off and the worst 1.4; formation energies were 0.5 eV off for Schottky and Frenkel pairs, nearly all in halides, and a like calculation of neutral oxygen vacancies was 0.8 eV off."}, "notes": ["Charges from +1 to −1 were calculated, in a supercell of 48 atoms whose images lie 11.3 Å apart. There, at one mean-value k-point, away from Γ, VASP relaxed nine defect structures with PBEsol, and then, with r²SCAN+rVV10, the best at each charge that the defect held. A relaxation stops, often at its first step in the second functional, once it is predicted to gain under 4 meV more in the first or 8 meV in the second, and that gain is counted. One that runs out of steps may have up to 50 meV left. The size correction (after Kumagai and Oba) uses a static permittivity of 10.5 to 11.5 by axis.", "F₂ is taken as no richer than at 1000 K and 1 bar, and all else is at 0 K.", "The remaining notes are on the crystal's structure and ground state.", "r²SCAN+rVV10 puts Cu's and Ag's filled d levels too high, so such a compound's gap is typically 0.6 to 1.1 eV too narrow, and can close."], "caution": "Some of these results are doubtful; see the notes after them.", "values": {"host_band_gap_eV": 1.17, "stable_charges": [1, -1], "further_charges_may_be_stable": true, "transition_levels": [{"charges": "+1/-1", "above_valence_band_eV": 1.11, "below_conduction_band_eV": 0.06}], "formation_energy_with_fermi_level_at_valence_band_top_eV": {"+1": 0.5, "-1": 2.72}, "formation_energy_with_fermi_level_in_mid_gap_eV": 1.08, "growth_for_these_energies": {"favours_the_defect": "most", "chemical_potentials_from_elements_at_0_K_eV": {"F": -3.36, "S": -0.5}, "in_equilibrium_with": ["elemental Ag", "solid AgIn₅S₈ from the Materials Project", "solid AgInSe₂ from the Materials Project", "solid InF₃ from the Materials Project"]}}, "structure": {"cell": {"a": 13.032, "b": 6.131, "c": 5.966, "beta": 117.44}, "sites": [["Ag", "4c", 0.1118, 0, 0.8065], ["In", "4c", 0.1266, 0.5084, 0.3721], ["Se", "2a", 0, 0.7637, 0], ["Se", "4c", 0.2403, 0.2386, 0.2365], ["S", "2b", 0, 0.292, 0.5]], "relaxed_in": "r²SCAN+rVV10", "starting_structure": "a calculated one, made by putting other elements into a structure from the Materials Project or the Crystallography Open Database and relaxing it with the learned potential PET-OMat"}, "ground_state": {"method": "r²SCAN+rVV10", "program": "our DFT code", "energy_above_hull_meV_per_atom": 2, "magnetic_order": "none"}, "notes_on_the_results": {"notes": ["Aligned by the mean electrostatic potential, HSE06's valence-band top lies 0.36 eV below r²SCAN+rVV10's, and its conduction-band bottom 0.22 eV above r²SCAN+rVV10's, whose gap is 0.59 eV with the supercell's settings. Unless it is said below, a deep level stays put while those edges move, so its depth changes by that edge's shift.", "The level (+1/−1) takes more than one electron at once, but there the charge 0 lies 0.04 eV higher by a hydrogen-like estimate, so near that a negative U isn't shown.", "At a charge of +1, it has 2 In at 2.16 Å, where S had 2 Ag at 2.49 Å and 2 In at 2.50 Å (of which 2 Ag are now 3.81 Å away), and lies 0.7 Å off the site, and 2 Ag atoms have moved 0.8 Å away from the defect's site. At a charge of −1, it has 2 In at 2.06 to 2.54 Å and 1 Ag at 2.55 Å, where S had 2 Ag at 2.49 Å and 2 In at 2.50 Å (of which 1 Ag is now 2.88 Å away), and lies 1.1 Å off the site, and one In atom has moved 0.9 Å towards the defect's site.", "These energies put the crystal 2 meV per atom above its competing phases of other formulas, which is within the functional's error, so it is taken as level with them, which narrows the chemical potentials' range or fixes them.", "The level (+1/−1) lies so near the conduction-band bottom that the charge −1 may not be stable. Only the nearest neighbours are listed, so longer bonds may be left out."]}, "run_times": {"this_property": ["Our DFT code, r²SCAN single point, 2 runs (8 atoms): 6 s (50 k-points) and 24 s (200 k-points) on 4 vCPUs (AMD EPYC).", "Our DFT code, r²SCAN single point with band energies (8 atoms, 135 k-points, bands at 179 k-points): 15 s on 16 vCPUs (AMD EPYC).", "Our DFT code, r²SCAN single point with band energies, 2 runs (8 atoms): 18 s (135 k-points, bands at 5 k-points) and 23 s (5×5×5 k-mesh, bands at 4 k-points) on 4 vCPUs (AMD EPYC).", "Our DFT code, HSE06 single point (8 atoms, 75 k-points): 78 s on 16 vCPUs (AMD EPYC).", "Our DFT code, r²SCAN DFPT Γ-point phonons, permittivity and Born charges with their ground state (8 atoms, 200 k-points, further k-points of its own for the field's response): 2.3 min on 16 vCPUs (AMD EPYC).", "pydefect, finite-size charge corrections, 9 runs: 2 to 4 s each on 4 vCPUs (AMD EPYC), summing to 25 s.", "Its runs, timed or not, include those on the perfect crystal, and any on an element, but not those behind its hull of competing phases."]}}